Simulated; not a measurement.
{"formula": "Bi3In5S12", "space_group": "C2/m", "property": "band gap", "method": {"name": "HSE06, without phonons or spin–orbit coupling, but for the values that name the coupling", "program": "dft", "known_error": "In our tests on 56 compounds of Tl, Pb or Bi, HSE06 without spin–orbit coupling missed the measured gap by 0.5 eV on average, and was usually too wide."}, "notes": ["HSE06's band edges were sought on its k-mesh, at points where the ground state's bands lie at or near their edges, and where its own levels pointed to a narrower gap. So a place that symmetry doesn't fix is usually taken from those bands, and is only rough.", "The change that spin–orbit coupling makes to the gap is from HSE06 made self-consistent with it.", "HSE06's band edges weren't searched for again with the coupling, so its gap with that may really be narrower.", "In our tests on 16 gaps under 4 eV, HSE06 with the coupling was 0.2 eV narrower than measured on average, and it can be 1 eV narrower in an ionic crystal.", "Coordinates of k are in the reciprocal axes of the conventional cell."], "caution": "The crystal's structure or ground state is in some doubt; see the notes after the results.", "values": {"band_gap_eV": 2.09, "gap_type": "indirect", "valence_top_at": "near k = (0.94, 0.1, 0.08)", "conduction_bottom_at": "zone-boundary point k = (0, 0, 0.5)", "least_direct_gap_eV": 2.16, "least_direct_gap_at": "near k = (0.25, 0, −0.37)", "band_gap_with_spin_orbit_eV": 1.93, "least_direct_gap_with_spin_orbit_eV": 1.98}, "structure": {"cell": {"a": 33.42, "b": 3.893, "c": 14.465, "beta": 90.37}, "sites": [["Bi", "4i", 0.1344, 0, 0.4855], ["Bi", "4i", 0.3228, 0, 0.7698], ["Bi", "4i", 0.447, 0, 0.2903], ["In", "2a", 0, 0, 0], ["In", "2c", 0, 0, 0.5], ["In", "4i", 0.0699, 0, 0.22], ["In", "4i", 0.2179, 0, 0.9161], ["In", "4i", 0.3264, 0, 0.2799], ["In", "4i", 0.4022, 0, 0.0058], ["S", "4i", 0.0057, 0, 0.3186], ["S", "4i", 0.0621, 0, 0.9013], ["S", "4i", 0.1144, 0, 0.6816], ["S", "4i", 0.1251, 0, 0.1028], ["S", "4i", 0.1931, 0, 0.3483], ["S", "4i", 0.2217, 0, 0.7372], ["S", "4i", 0.2277, 0, 0.0902], ["S", "4i", 0.3185, 0, 0.459], ["S", "4i", 0.3376, 0, 0.1016], ["S", "4i", 0.397, 0, 0.6897], ["S", "4i", 0.4473, 0, 0.473], ["S", "4i", 0.4661, 0, 0.8947]], "relaxed_in": "r²SCAN", "starting_structure": "a calculated one from the Materials Project"}, "ground_state": {"method": "r²SCAN", "program": "dft", "energy_above_hull_meV_per_atom": 10, "band_gap_eV": 1.65, "band_gap_with_spin_orbit_eV": 1.53, "magnetic_order": "none"}, "notes_on_the_results": {"notes": ["The remaining notes are on the crystal's structure and ground state.", "The crystal's relaxation began in space group P1 with 40 atoms in the primitive cell, and ended within 0.03 Å of the higher symmetry of space group C2/m.", "The ground state's band edges weren't searched for again with spin–orbit coupling, so its gap with that may be too wide."]}, "run_times": {"this_property": ["HSE06 single point with band energies, 2 runs (40 atoms, 6 k-points): 83 s (bands at 3 k-points) and 94 s (bands at 8 k-points) on 32 vCPUs (AMD EPYC).", "HSE06+SOC single point with band energies (40 atoms, 6 k-points, bands at 3 k-points): 13 min on 32 vCPUs (AMD EPYC).", "Together these used 8.7 vCPU-hours."]}}